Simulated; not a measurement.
{"formula": "C26H22N4O2", "space_group": "P-1", "property": "band gap under pressure", "method": {"name": "r²SCAN+rVV10, from cells of slightly less and more volume with the shape and atoms relaxed, at 0 K", "program": "dft", "known_error": "In our tests of r²SCAN on nine mostly stiff crystals without moments, the gap's dE/d ln V was on average 1.0 eV from the measured one and its dE/dP 7 meV per GPa, though a soft crystal's error per GPa can be many times that."}, "notes": ["Its molecules, chains or layers are only weakly bound to one another, so the modulus, and any slope per GPa, is rough.", "The remaining notes are on the crystal's structure and ground state.", "In a crystal of molecules, the gap in r²SCAN+rVV10 was typically 35 to 45% narrower than by G₀W₀ in our tests."], "caution": "Some of these results are doubtful; see the notes after them.", "values": {"gap_slope_with_pressure_meV_per_GPa": -36.2, "gap_slope_with_log_volume_eV": 0.43, "least_direct_gap_slope_with_log_volume_eV": 0.35, "hydrostatic_bulk_modulus_GPa": 11.9}, "structure": {"cell": {"a": 7.784, "b": 8.266, "c": 9.043, "alpha": 111.02, "beta": 109.57, "gamma": 95.57}, "sites": [["C", "2i", 0.033, 0.2215, 0.4714], ["C", "2i", 0.0622, 0.3497, 0.0139], ["C", "2i", 0.1181, 0.0976, 0.3895], ["C", "2i", 0.1271, 0.3212, 0.6496], ["C", "2i", 0.1266, 0.6658, 0.0803], ["C", "2i", 0.1518, 0.7598, 0.6273], ["C", "2i", 0.1883, 0.5177, 0.0943], ["C", "2i", 0.2147, 0.8078, 0.8048], ["C", "2i", 0.2736, 0.699, 0.5479], ["C", "2i", 0.2888, 0.0791, 0.4875], ["C", "2i", 0.2975, 0.2922, 0.7355], ["C", "2i", 0.3934, 0.7966, 0.8938], ["C", "2i", 0.4507, 0.6952, 0.648], ["H", "2i", 0.0507, 0.0136, 0.252], ["H", "2i", 0.0711, 0.421, 0.7221], ["H", "2i", 0.1256, 0.8531, 0.8731], ["H", "2i", 0.2264, 0.7951, 0.144], ["H", "2i", 0.2566, 0.2273, 0.08], ["H", "2i", 0.2343, 0.6615, 0.4111], ["H", "2i", 0.3356, 0.5335, 0.1686], ["H", "2i", 0.3559, 0.9826, 0.4252], ["H", "2i", 0.3714, 0.3686, 0.8743], ["H", "2i", 0.4461, 0.8335, 0.032], ["H", "2i", 0.4492, 0.3451, 0.409], ["O", "2i", 0.1153, 0.2014, 0.0235], ["N", "2i", 0.3798, 0.1738, 0.6582], ["N", "2i", 0.4884, 0.256, 0.1817]], "relaxed_in": "r²SCAN+rVV10", "starting_structure": "a measured one from the Crystallography Open Database"}, "ground_state": {"method": "r²SCAN+rVV10", "program": "dft", "energy_above_hull_meV_per_atom": 203, "band_gap_eV": 2.0, "magnetic_order": "none"}, "notes_on_the_results": {"notes": ["With 2% less and more volume (steps of 0.02 in ln V), and the shape and atoms relaxed, the pressure changes by +0.26 and −0.22 GPa, which is a bulk modulus of 11.9 GPa. Each 1% of volume changes a by 0.05%, b by 0.71% and c by 0.21%, and the angles too.", "The r²SCAN+rVV10 gap changes by −9 meV when squeezed and by +9 meV when stretched, so dE/d ln V is 0.43 eV and dE/dP is −36.2 meV per GPa.", "The least direct gap changes by −7 meV when squeezed and by +7 meV when stretched, so its dE/d ln V is 0.35 eV and its dE/dP is −29.7 meV per GPa.", "A slope of under 1 eV in the volume is within the method's error, so even its sign is unsure.", "The remaining notes are on the crystal's structure and ground state.", "Its volume ends 6% smaller than in the measured structure from which it began. The calculation leaves out thermal and zero-point expansion."]}, "run_times": {"this_property": ["r²SCAN+rVV10 relaxation in a fixed cell, 11 runs (54 atoms, 96 k-points): from 33 s (1 step) to 3.1 min (9 steps) on 16 vCPUs (Intel Xeon), summing to 19 min.", "r²SCAN+rVV10 single point with band energies, 3 runs (54 atoms, 3×3×3 k-mesh): from 16 s (bands at 55 k-points) to 36 s (bands at 82 k-points) on 16 vCPUs (Intel Xeon), summing to 71 s.", "Together these used 5.3 vCPU-hours."]}}